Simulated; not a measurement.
{"formula": "BaSrMnS3", "space_group": "Pnma", "property": "magnetic ordering temperature, exchange couplings and magnons", "method": {"name": "r²SCAN linear response, with a classical Monte Carlo", "program": "The DFT code and UppASD 6.0.2"}, "notes": ["These values belong to the calculated collinear order, which may well not be the real one, and another order would have others.", "The spins are turned slightly, with all the electrons free to relax, and the energy is mapped on E = −Σ J e·e over pairs of unit vectors, so a positive J favours parallel spins.", "The model leaves out anisotropy, which can hold a collinear order against a small gain.", "The Curie–Weiss temperature is much rougher than an ordering temperature, and can have the wrong sign where couplings compete.", "A coupling's neighbours are the number of such pairs that an atom of its first site has, on average.", "With the same couplings, quantum spins S would have mean-field and Curie–Weiss temperatures (S + 1)/S times as large as these classical ones.", "An element's sites are numbered as they come in the structure.", "The remaining notes are on the crystal's structure and ground state.", "Without a U, the gap in r²SCAN+rVV10 of a compound with moments on an open d shell can be several times too narrow.", "r²SCAN+rVV10 can choose the wrong magnetic order, or give one to a crystal that really has none."], "structure": {"cell": {"a": 8.711, "b": 4.268, "c": 16.309}, "sites": [["Ba", "4c", 0.0788, 0.25, 0.208], ["Sr", "4c", 0.2482, 0.25, 0.9559], ["Mn", "4c", 0.1234, 0.25, 0.6298], ["S", "4c", 0.1847, 0.25, 0.7741], ["S", "4c", 0.3671, 0.25, 0.5629], ["S", "4c", 0.4999, 0.25, 0.0978]], "relaxed_in": "r²SCAN+rVV10", "starting_structure": "a calculated one from the Open Quantum Materials Database"}, "values": {"neel_temperature_K": 29, "mean_field_temperature_K": 197, "curie_weiss_temperature_K": -246, "model_keeps_the_order": false, "magnon_bandwidth_meV": null, "mean_spins_with_what_they_induce_μB": {"Mn": 4.93}, "chief_couplings": [{"pair": "Mn–Mn", "distance_Å": 4.27, "neighbours": 2, "spins": "opposed", "J_meV": -24.7}, {"pair": "Mn–Mn", "distance_Å": 5.2, "neighbours": 2, "spins": "half opposed", "J_meV": -3.8}, {"pair": "Mn–Mn", "distance_Å": 7.25, "neighbours": 4, "spins": "opposed", "J_meV": -0.47}, {"pair": "Mn–Mn", "distance_Å": 8.09, "neighbours": 2, "spins": "half opposed", "J_meV": -1.3}]}, "ground_state": {"method": "r²SCAN+rVV10", "program": "dft", "energy_above_hull_meV_per_atom": 29, "magnetic_order": "antiferromagnetic"}, "notes_on_the_results": {"notes": ["In this calculation it is an insulator. The moments on S1 (0.11 μB) and S2 (0.11 μB) count as induced, and not as spins. Induced moments are by Hirshfeld's partitioning.", "All of one atom's couplings add up to: Mn +50.9 meV. In such a sum each counts as positive where it favours this order. The model fades them out between 7 and 14 Å, and each sum is of the faded ones, though the chief couplings are given whole. In the model, parallel spins lie 57 meV per spin above this order, with the structure held.", "Cooling periodic samples in UppASD finds nothing that counts as another order, but minimising the model's energy in our own scripts finds a coplanar state, such as a spiral, 0.04 meV per spin below this order. That gain is 0.1% of that state's energy. In that state the Mn–Mn pairs at 5.20 Å that are parallel in this order have a mean cosine of −0.03, and the Mn–Mn pairs at 5.20 Å that are opposed in this order have a mean cosine of −0.03.", "In a classical Monte Carlo (UppASD) a sample that wasn't shaped for the lower state orders at 29 K, against 197 K in mean field. That state isn't the collinear order that was calculated, but is nearly level with it and has no net moment either, so those temperatures are taken for the crystal's. In one direction its order has next to no stiffness, since its layers or chains are hardly coupled or since couplings cancel, and a lone layer or chain of such spins never quite orders. So the Monte Carlo's figure is only an estimate: the temperature at which the order spreads across the finite sample that was simulated, or across one of its layers. Whether and where the real crystal orders would depend on its anisotropy and on quantum fluctuations, which are left out.", "The response is on a k-mesh of 18 points, with a smearing of 0.05 eV.", "For Cr, Mn, Fe and Ni, r²SCAN's couplings are usually too strong (judging by Alaei et al., arXiv:2504.15764). Classical spins order too low, which partly hides that in the temperature."]}, "run_times": {"this_property": ["r²SCAN single point (48 atoms, 18 k-points, spin-polarised, light settings): 27 s on 16 vCPUs (AMD EPYC).", "r²SCAN single point with exchange couplings (48 atoms, 18 k-points, spin-polarised): 13 min on 16 vCPUs (Intel Xeon).", "UppASD, classical Heisenberg Monte Carlo temperature scan with the model's ground state and spin waves (8 spins and 320 couplings per cell, supercells of some thousands of spins): 4.9 min on 2 vCPUs (AMD EPYC).", "UppASD, classical Heisenberg Monte Carlo temperature scan with the model's ground state and spin waves, repeated with runs 16 times as long (8 spins and 320 couplings per cell, supercells of some thousands of spins): 21 min on 4 vCPUs (AMD EPYC).", "Together these used 5.1 vCPU-hours."]}}